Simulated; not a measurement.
{"formula": "Sc5Co4Ni", "space_group": "P4/mmm", "property": "magnetocrystalline anisotropy and orbital moments", "method": {"name": "r²SCAN with spin–orbit coupling, in the projected form, by second variation, summed by tetrahedra", "program": "dft", "known_error": "On 20 ferromagnetic metals in our tests, given their measured structures and orders, it had the measured easy direction for 16 and the anisotropy constant within a factor of two for 10, but another order can reverse its sign. r²SCAN has no unique form for spins that can tilt. On 60 random magnets with small cells, in the DFT code but with smearing, older PAW data and coarser k-meshes, the spin–orbit part in its multicollinear form, which we trust less, differed from the projected form's by a median of 21%, and had the other sign for 6. In the projected form, second variation came within 10% of self-consistent runs for 56 of the 58 of those that had both."}, "notes": ["The anisotropy is for 0 K, and includes the dipolar energy. We haven't tested the orbital moments against measurements.", "An element's sites are numbered as they come in the structure.", "The remaining notes are on the crystal's structure and ground state.", "r²SCAN puts the magnetic metals Cr, Fe and Co too low in energy beside many of their compounds, so one that has been made can seem unstable, most of all where that element is among its competing phases.", "r²SCAN can give a metal moments that are too large, or that the real one lacks, and can choose the wrong order."], "structure": {"cell": {"a": 3.146, "c": 15.666}, "sites": [["Sc", "1a", 0, 0, 0], ["Sc", "2g", 0, 0, 0.1996], ["Sc", "2g", 0, 0, 0.3984], ["Co", "2h", 0.5, 0.5, 0.1005], ["Co", "2h", 0.5, 0.5, 0.3024], ["Ni", "1d", 0.5, 0.5, 0.5]], "relaxed_in": "r²SCAN", "starting_structure": "a calculated one from the Open Quantum Materials Database"}, "values": {"anisotropy_constant_MJ_per_m3": -0.042, "anisotropy_energy_meV_per_magnetic_atom": -0.01, "easy_plane_at_right_angles_to": "c", "direction_is_clear_of_the_k_point_error": true, "spin_magnetisation_T": 0.09, "orbital_moments_μB": {"spins along c": {"Sc1": -0.009, "Sc2": -0.009, "Sc3": -0.006, "Co1": 0.039, "Co2": 0.04, "Ni": 0.009}, "spins along a": {"Sc1": -0.009, "Sc2": -0.009, "Sc3": -0.006, "Co1": 0.04, "Co2": 0.041, "Ni": 0.016}}}, "ground_state": {"method": "r²SCAN", "program": "dft", "energy_above_hull_meV_per_atom": 4, "magnetic_order": "ferromagnetic"}, "notes_on_the_results": {"notes": ["Spin–orbit coupling is added to the collinear state by second variation. In r²SCAN the spin moments within atomic spheres are Sc1 −0.40, Sc2 −0.38, Sc3 −0.23, Co1 1.15, Co2 1.21, Ni 0.23 μB. The magnetic atoms are taken to be those of Co1 and Co2.", "The spins lie in the plane at right angles to c. Along c they cost 0.0101 meV per magnetic atom more, so K = −0.042 MJ/m³, to within about 0.003 from the k-points and how they are summed.", "In meV per magnetic atom, the energy along a less that along c is made of −0.0095 from spin–orbit coupling in second variation with smearing, −0.0002 from removing the smearing and −0.0005 from the dipolar fields between the atoms (without a sample's shape). Half the change in each element's spin–orbit energy is Sc +0.0004, Co −0.0115, Ni +0.0017. That splits what two elements cause together equally between them, and would add up to the first part if second order were exact.", "Orbital moments are means over a site's atoms, projected on orthogonalised (Löwdin) atomic orbitals, in second variation, and positive where parallel to the atom's spin.", "The anisotropy field 2|K|/M would be 1.12 T, but no field, magnetic hardness or energy product is given as a value where μ₀M is under 0.2 T.", "The dipolar part is summed over the spin density of the run without spin–orbit coupling. It leaves out each atom's field on itself, taking an atom to be all the points that lie nearest to it. With touching spheres as the atoms, it would be −0.0003 meV per magnetic atom, in place of −0.0005.", "In its projected form, r²SCAN sees the spin density only along the direction that is being tested, so a tilt of the spins away from that direction has no exchange field.", "The finest k-mesh has 2,304 points. The directions' energies are summed on it by tetrahedra, which have no smearing but converge more slowly with the k-mesh. The density, the spin and orbital moments and the elements' shares have a Gaussian smearing of 0.1 eV. The PAW data and the cutoff, of 561 eV, are the defaults of the DFT code."]}, "run_times": {"this_property": ["r²SCAN single point (10 atoms, 288 k-points, spin-polarised): 44 s on 4 vCPUs (Intel Xeon).", "NumPy and SciPy, dipolar sum over the spin density: 8 s on 4 vCPUs (Intel Xeon).", "r²SCAN single point with force-theorem magnetic anisotropy, continued from the converged state (10 atoms, 288 k-points, 2,304-point k-mesh for the non-self-consistent bands, spin-polarised): 5.3 min on 4 vCPUs (Intel Xeon).", "Together these used 25 vCPU-minutes."]}}